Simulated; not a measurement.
{"formula": "SnSi2Se6", "space_group": "C2/c", "property": "Bader charges", "method": {"name": "r²SCAN+rVV10, with Bader's analysis of the density", "program": "our DFT code", "known_error": "In our tests on over 100 crystals, our DFT code's and VASP's mean charges of an element differed by 0.01 e in the median, and by about 0.3 e at most, in perchlorates, where our DFT code's match a calculation with all the electrons."}, "notes": ["Sites are numbered by element in the order of the structure's list, and are given only where an element's atoms differ by 0.05 e or more.", "A Bader charge is not an oxidation state: in a salt it's usually smaller, and in an alloy it also counts how the atoms share the space.", "Our own script averages the atoms' charges, and gives any maximum of the density on a bond between two like atoms of a non-metal or metalloid to those atoms.", "The values leave out spin–orbit coupling.", "The remaining notes are on the crystal's structure and ground state.", "The gap in r²SCAN+rVV10 is typically 20 to 30% too narrow, by our tests."], "values": {"mean_charges_e": {"Sn": 1.26, "Si": 2.2, "Se": -0.94}, "charges_of_unlike_sites_e": {"Se1": -0.88, "Se2": -0.84, "Se3": -1.1}, "mean_basin_volumes_Å3": {"Sn": 21.0, "Si": 8.6, "Se": 34.3}}, "structure": {"cell": {"a": 13.314, "b": 13.393, "c": 6.089, "beta": 115.99}, "sites": [["Sn", "4e", 0, 0.2009, 0.25], ["Si", "8f", 0.2087, 0.4206, 0.3188], ["Se", "8f", 0.1092, 0.0817, 0.6097], ["Se", "8f", 0.1299, 0.2811, 0.094], ["Se", "8f", 0.1471, 0.4304, 0.6126]], "relaxed_in": "r²SCAN+rVV10", "starting_structure": "a calculated one from the Alexandria database"}, "ground_state": {"method": "r²SCAN+rVV10", "program": "our DFT code", "energy_above_hull_meV_per_atom": 62, "magnetic_order": "none"}, "run_times": {"this_property": ["Our DFT code, r²SCAN+rVV10 single point with Bader charges (18 atoms, 90 k-points): 32 s on 16 vCPUs (AMD EPYC)."]}}